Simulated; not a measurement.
{"formula": "CaAgP", "space_group": "P-62m", "property": "point defect", "of": {"defect": "interstitial Ca"}, "method": {"name": "HSE06 supercell at one k-point, with the atoms held where r²SCAN left them after a search in PBEsol, and corrected for its size", "program": "VASP 6.6.1, with our DFT code for the band gap and the permittivities, and pydefect 0.10.1 for the correction", "known_error": "This sort of defect wasn't checked systematically, but donors' levels deeper than 0.1 eV were 0.3 eV from measured ones on average, and anion vacancies' 0.5 eV; those tests had no host whose gap r²SCAN closes."}, "notes": ["A shallow level's depth isn't the hybrid's own, since the model takes its mass and permittivity from the study in r²SCAN."], "caution": "Some of these results are doubtful; see the notes after them.", "structure": {"cell": {"a": 7.031, "c": 4.184}, "sites": [["Ca", "3f", 0.4119, 0, 0], ["Ag", "3g", 0.7482, 0, 0.5], ["P", "1a", 0, 0, 0], ["P", "2d", "1/3", "2/3", 0.5]], "relaxed_in": "r²SCAN", "starting_structure": "a measured one from the Crystallography Open Database"}, "values": {"host_band_gap_eV": 0.15, "stable_charges": [2, 1, 0], "further_charges_may_be_stable": true, "transition_levels": [{"charges": "+2/+1", "above_valence_band_eV": 0.13, "below_conduction_band_eV": 0.03, "kind": "shallow donor"}, {"charges": "+1/0", "above_valence_band_eV": 0.15, "below_conduction_band_eV": 0.0, "kind": "shallow donor"}]}, "ground_state": {"method": "r²SCAN", "program": "our DFT code", "energy_above_hull_meV_per_atom": 0, "magnetic_order": "none"}, "notes_on_the_results": {"notes": ["Charges from +2 to 0 were calculated, in a supercell of 54 atoms whose images lie 10.9 Å apart. There, at one mean-value k-point, away from Γ, VASP relaxed seven defect structures with PBEsol, and then, with r²SCAN, the best at each charge that the defect held. A relaxation stops, often at its first step in the second functional, once it is predicted to gain under 4 meV more in the first or 8 meV in the second, and that gain is counted. One that runs out of steps may have up to 50 meV left. The size correction (after Kumagai and Oba) uses a static permittivity of 18 to 25 by axis, from our DFT code's perturbation theory with r²SCAN. That functional gives this crystal next to no gap, so the permittivity is a rough one, from a coarse k-mesh that avoids the points of high symmetry.", "VASP then ran HSE06 on two of the defect's structures and on the perfect cell, with the atoms held. Those are the states that were stable in r²SCAN or might become so, and the hybrid hasn't tested any other charge. The valence-band top is the perfect cell's highest level, moved by r²SCAN's step from its k-point to the true top, and the gap of 0.2 eV is HSE06's by our DFT code.", "As the Fermi level rises through the gap, the defect's charge goes from +2 to +1, then 0. (+2/+1) is shallow: no deeper state of its electron was found, and a hydrogen-like model with a calculated band mass of 0.18 free-electron masses binds it by roughly 0.025 eV. (+1/0) is shallow: no deeper state of its electron was found, and a hydrogen-like model with a calculated band mass of 0.18 free-electron masses binds it by under 0.01 eV. No negative state was found to be stable in the gap.", "Counting from the valence-band top, the study from r²SCAN's energies, in the same gap, has (+2/+1) shallow, about 0.025 eV from the conduction-band bottom by a hydrogen-like model; (+1/0) shallow, under 0.01 eV from the conduction-band bottom by a hydrogen-like model.", "At a charge of +2, it has 2 Ag at 2.62 Å, 4 P at 2.66 to 2.81 Å and 2 Ca at 2.78 Å, and 2 Ag atoms have moved 0.8 Å away from it.", "No run was made at a negative charge, since the search stops where PBEsol shows no level of the defect's own for more electrons, so such a state isn't ruled out.", "Only its likeliest places were calculated, so a lower one may have been missed. With so narrow a gap in r²SCAN the bands are far from parabolic, so the band mass is rough, and so is a shallow level's depth. Only the nearest neighbours are listed, so longer bonds may be left out.", "In r²SCAN the crystal's bands meet or nearly do, so its step to the valence-band top is rough.", "The remaining notes are on the crystal's structure and ground state.", "The ground state's bands, in r²SCAN, touch or overlap only slightly, and that functional can close a real gap."]}, "run_times": {"this_property": ["Our DFT code, r²SCAN single point (9 atoms, 96 k-points): 9 s on 4 vCPUs (AMD EPYC).", "Our DFT code, HSE06 single point with band energies, 3 runs (9 atoms, 112 k-points): from 54 s (bands at 1 k-point) to 71 s (bands at 3 k-points) on 16 vCPUs (AMD EPYC), summing to 3.1 min.", "Our DFT code, r²SCAN single point with band energies (9 atoms, 112 k-points, bands at 4 k-points): 10 s on 4 vCPUs (AMD EPYC).", "Our DFT code, r²SCAN DFPT permittivity and Born charges with their ground state (9 atoms, 54 k-points): 4.7 min on 4 vCPUs (AMD EPYC).", "Our DFT code, r²SCAN DFPT Γ-point phonons with their ground state (9 atoms, 54 k-points): 16 min on 4 vCPUs (AMD EPYC).", "pydefect, finite-size charge corrections, 8 runs: 2 to 3 s each on 4 vCPUs (AMD EPYC), summing to 20 s.", "Its runs, timed or not, include those on the perfect crystal, and the semilocal search for the defect's structures."]}}